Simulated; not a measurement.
{"formula": "Ti3AlC2", "space_group": "P6_3/mmc", "property": "surface energy and work function", "of": {"face": "(1 0 -1 0)", "terminations": ["TiAl, with TiC at 0.89 Å beneath it as cut", "TiC, with TiC at 0.89 Å beneath it as cut"]}, "method": {"name": "r²SCAN on a slab", "program": "dft", "known_error": "In our r²SCAN tests, work functions were 0.2 eV too low on average and up to 0.7 (37 faces of 16 crystals), and five elements' mean surface energies within 21% of measurement; compounds' are untested."}, "notes": ["The surface stress is rough: in our test on one face of a metal, it went from 0.8 to 1.9 N/m with the mesh and the thickness.", "The cut breaks 31.5 Ti–Ti (2.96 to 3.07 Å), 17.5 Ti–C (2.07 to 2.19 Å), 10.5 Ti–Al (2.90 Å) and 7.0 Al–Al (3.07 Å) bonds per nm², for the two new faces together.", "The slab's two sides differ, so its energy and stress are their means, and any pair of numbers is in the order of the terminations.", "The slab is bare and stoichiometric. A learned potential (PET-OMat) chose its cut and starting positions, from which r²SCAN relaxed it, with its middle held. A reconstruction may have been missed, and no other thickness was tried."], "structure": {"cell": {"a": 3.069, "c": 18.631}, "sites": [["Ti", "2a", 0, 0, 0], ["Ti", "4f", "1/3", "2/3", 0.1271], ["Al", "2b", 0, 0, 0.25], ["C", "4f", "1/3", "2/3", 0.5694]], "relaxed_in": "r²SCAN", "starting_structure": "a calculated one from the Materials Project", "slab": {"atoms": 48, "thickness_A": 10.6, "surface_cell": {"a": 3.07, "b": 18.63, "gamma": 90.0}}}, "values": {"mean_surface_energy_J_per_m2": 3.19, "work_function_eV": [4.0, 4.09], "mean_tensile_surface_stress_averaged_over_directions_N_per_m": 0.5, "outer_atoms_move_out_from_slab_middle_A": [{"Ti": -0.15, "Al": -0.32}, {"Ti": -0.16, "C": -0.2}]}, "ground_state": {"method": "r²SCAN", "program": "dft", "energy_above_hull_meV_per_atom": 0, "magnetic_order": "none"}, "notes_on_the_results": {"notes": ["Another cut of this face gives 2.89 J/m²."]}, "run_times": {"this_property": ["The learned potential PET-OMat, screening and relaxations of candidate slabs, 4 runs: from 50 s (at most 112 atoms, 1 face) to 2.8 min (at most 112 atoms, 13 faces) on 16 vCPUs (Intel Xeon), summing to 6.0 min.", "r²SCAN relaxation in a fixed cell, 4 runs (cell with vacuum): from 16 s (12 atoms, 144 k-points, 4 steps) to 8.4 min (48 atoms, 24 k-points, 6 steps) on 16 vCPUs, summing to 23 min.", "r²SCAN single point, 4 runs (12 atoms): from 11 s (1,296 k-points) to 2.2 min (1,404 k-points) on 4 vCPUs, summing to 4.1 min.", "r²SCAN single point, 3 runs (48 atoms, 54 k-points, cell with vacuum): 80 to 98 s each on 16 vCPUs (AMD EPYC), summing to 4.4 min.", "Together these used 9.3 vCPU-hours.", "These runs were for 4 cuts of its faces together."]}}